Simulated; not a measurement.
{"formula": "Ba2Gd2O5", "space_group": "P4mm", "property": "surface energy and band edges", "of": {"face": "(0 0 1)", "terminations": ["half a plane of Ba, with 2 O at 1.45 Å beneath it as cut", "half a plane of Ba, with 2 O at 2.12 Å beneath it as cut"]}, "method": {"name": "r²SCAN on a slab", "program": "dft"}, "notes": ["The cut leaves half of one plane on each side, and a face that ends in a whole plane can have very different values.", "The cut breaks 20.2 Ba–O (2.66 to 3.07 Å) bonds per nm², for the two new faces together.", "The slab's two sides differ, so its energy and stress are their means, and any pair of numbers is in the order of the terminations.", "The slab is bare and stoichiometric. A learned potential (PET-OMat, with Tb for Gd) chose its cut.", "The remaining notes are on the crystal's structure and ground state.", "The gap in r²SCAN is typically 20 to 30% too narrow, by our tests.", "r²SCAN can choose the wrong magnetic order, or give one to a crystal that really has none."], "caution": "Some of these results are doubtful; see the notes after them.", "structure": {"cell": {"a": 4.452, "c": 8.591}, "sites": [["Ba", "1a", 0, 0, 0], ["Ba", "1a", 0, 0, 0.4594], ["Gd", "1b", 0.5, 0.5, 0.1974], ["Gd", "1b", 0.5, 0.5, 0.6958], ["O", "1b", 0.5, 0.5, 0.9467], ["O", "2c", 0.5, 0, 0.2131], ["O", "2c", 0.5, 0, 0.6284]], "relaxed_in": "r²SCAN", "starting_structure": "a calculated one from the Alexandria database", "slab": {"atoms": 108, "thickness_A": 25.8, "surface_cell": {"a": 8.9, "b": 8.9, "gamma": 90.0}}}, "values": {"mean_surface_energy_J_per_m2": null, "ionisation_energy_eV": null, "electron_affinity_eV": null}, "ground_state": {"method": "r²SCAN", "program": "dft", "energy_above_hull_meV_per_atom": 105, "magnetic_order": "antiferromagnetic"}, "notes_on_the_results": {"notes": ["As cut, the slab has an electric field inside, from a polar cut or from charge that passes between its sides, and it wasn't relaxed. Another termination of this face needn't have one. Such a field tilts a slab's levels, and makes its energy depend on its thickness. So its figures are unreliable, and none is given as a value.", "The remaining notes are on the crystal's structure and ground state.", "Another structure of this formula, one built by analogy in space group Pbam, lies 55 meV per atom below the crystal."], "on_the_method": {"known_error": "None applies, since it gives no value."}}, "run_times": {"this_property": ["The learned potential PET-OMat, first guess at the structure, which DFT may not use (18 atoms): 12 s on 4 vCPUs (Intel Xeon).", "The learned potential PET-OMat, screening and relaxations of candidate slabs, 5 runs: from 65 s (at most 96 atoms, 1 face) to 5.5 min (at most 96 atoms, 10 faces) on 16 vCPUs, summing to 15 min.", "r²SCAN single point, 18 runs (spin-polarised): from 15 s (36 atoms, 3×3×3 k-mesh) to 14 min (108 atoms, 35 k-points, cell with vacuum) on 16 vCPUs (AMD EPYC), summing to 64 min.", "r²SCAN single point (18 atoms, 63 k-points, spin-polarised): 55 s on 4 vCPUs (AMD EPYC).", "r²SCAN single point (90 atoms, 49 k-points, spin-polarised, cell with vacuum): 13 min on 32 vCPUs (AMD EPYC).", "r²SCAN single point, 2 runs (18 atoms, spin-polarised): 17 s (54 k-points) and 30 s (48 k-points) on 4 vCPUs.", "r²SCAN relaxation in a fixed cell, 4 runs (4 k-points, spin-polarised, cell with vacuum): from 58 s (54 atoms, 6 steps) to 16 min (108 atoms, 20 steps) on 16 vCPUs (AMD EPYC), summing to 24 min.", "r²SCAN single point with band energies, 2 runs (spin-polarised, cell with vacuum): 5.5 min (90 atoms, 9 k-points, bands at 16 k-points) and 11 min (108 atoms, 12 k-points, bands at 14 k-points) on 16 vCPUs (AMD EPYC).", "r²SCAN single point with band energies (18 atoms, 32 k-points, bands at 1 k-point, spin-polarised): 17 s on 4 vCPUs (Intel Xeon).", "HSE06 single point (18 atoms, 32 k-points, spin-polarised): 32 s on 16 vCPUs (AMD EPYC).", "HSE06 single point (54 atoms, 4 k-points, spin-polarised, cell with vacuum): 4.0 min on 16 vCPUs (AMD EPYC).", "Together these used 40 vCPU-hours.", "These runs were for 5 cuts of its faces together."]}}